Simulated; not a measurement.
{"formula": "AgZnScF6", "space_group": "P-31c", "property": "orbital make-up of the electronic states", "method": {"name": "r²SCAN, with Löwdin's projections of the states", "program": "our DFT code", "known_error": "In our tests on 61 crystals, our DFT code and VASP agreed within 0.05 eV on a centre and 1 point on a share nine times in ten, but another choice of orbitals often changes a share by 10 to 60% of itself, and typically moves a centre by 0.1 eV, or by 0.3 for an early metal's d and 0.7 for a metal's p."}, "notes": ["Our DFT code projects the states on free atoms' orbitals, made orthogonal by Löwdin's method, and our own script averages over energy, so counts and shares are approximate.", "A shell's centre is the mean energy of the middle 80% of its filled states, over all its element's atoms, and its marks are the means around their 10% and 90% points. Its count includes its share of the bonds, so a formally empty shell has one too.", "What a shell has below the lowest energy that is counted, as in the 2s bands of N, O and F, is left out, so its count can be short.", "In our tests against measurement (in arXiv:1505.05245 and arXiv:2007.11150), r²SCAN put the d states of Zn and Cd 1.6 to 3.2 eV too high.", "Energies are from the valence-band top, and states are counted down to −12 eV, or −17 for Zn 3d. A shell may have gaps between its marks, so its centre is a mean and needn't be a level. Weight in a distant band can pull a mark far out, and the centre too.", "The shares of the highest filled and the lowest empty state are means over any states that are degenerate with them. Those within 0.3 eV can differ, since a flatter band nearby can outweigh that state.", "The d shell of Sc is wide enough to take in part of the neighbours' states, so its weight in the filled states can be too high.", "The remaining notes are on the crystal's structure and ground state.", "r²SCAN puts Cu's and Ag's filled d levels too high, so such a compound's gap is typically 1 to 2 eV too narrow, and can close."], "caution": "Some of these results are doubtful; see the notes after them.", "values": {"filled_shells": {"Ag 4d": {"electrons_per_atom": 10.0, "centre_eV": -0.54, "lower_mark_eV": -1.7, "upper_mark_eV": -0.1}, "Zn 3d": {"electrons_per_atom": 10.0, "centre_eV": -4.55, "lower_mark_eV": -5.9, "upper_mark_eV": -2.4}, "Sc 3d": {"electrons_per_atom": 1.0, "centre_eV": -4.81, "lower_mark_eV": -6.0, "upper_mark_eV": -3.2}, "F 2p": {"electrons_per_atom": 5.7, "centre_eV": -4.2, "lower_mark_eV": -5.8, "upper_mark_eV": -2.8}}, "shares_within_0.3_eV_of_the_valence_band_top_percent": {"Ag 4d": 86, "F 2p": 12, "Sc 3d": 1, "the rest": 1}, "shares_within_0.3_eV_of_the_conduction_band_bottom_percent": {"F 2p": 3, "Sc 3d": 1, "the rest": 96}, "shares_of_the_highest_filled_state_percent": {"Ag 4d": 83, "F 2p": 16, "the rest": 1}, "shares_of_the_lowest_empty_state_percent": {"F 2p": 2, "Sc 3d": 1, "the rest": 97}}, "structure": {"cell": {"a": 5.444, "c": 10.007}, "sites": [["Ag", "2b", 0, 0, 0], ["Zn", "2c", "1/3", "2/3", 0.25], ["Sc", "2d", "2/3", "1/3", 0.25], ["F", "12i", 0.0014, 0.3727, 0.642]], "relaxed_in": "r²SCAN", "starting_structure": "a calculated one from the Alexandria database"}, "ground_state": {"method": "r²SCAN", "program": "our DFT code", "energy_above_hull_meV_per_atom": 49, "magnetic_order": "none"}, "notes_on_the_results": {"notes": ["The rest of the states lies in shells that aren't named, such as most elements' outer s, or in no orbital, as between the atoms. At the conduction-band bottom it is so large that the named shells are a poor description. Most metals' empty p shells aren't projected on, so their neighbours' counts and shares take in part of that weight."]}, "run_times": {"this_property": ["Our DFT code, r²SCAN single point with density of states (18 atoms, 108 k-points, 864-point k-mesh for the density of states): 17 s on 16 vCPUs (AMD EPYC)."]}}